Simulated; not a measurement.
{"formula": "C10H10Cl2N2O2", "space_group": "P2_1", "property": "electric field gradients and quadrupole couplings", "method": {"name": "r²SCAN+rVV10", "program": "dft", "known_error": "In our tests on 74 crystals, 83 quadrupole couplings of various elements lay typically 10% from the measured ones, and within 25% four times in five, though small ones can be far off."}, "notes": ["The gradients are for atoms at rest. Vzz is the tensor's principal value of largest size. A coupling is the size of eQVzz/h, for the isotope's tabulated quadrupole moment Q (Stone, IAEA, INDC(NDS)-0833, 2021). A site's number counts its element's sites in the structure's order.", "Our tests had no ²H, and no ¹⁴N in a molecule. Where water or a CH₃, NH₃ or NH₄ group turns, a measured coupling is an average, and can be far smaller.", "The remaining notes are on the crystal's structure and ground state.", "In a crystal of molecules, the gap in r²SCAN+rVV10 was typically 35 to 45% narrower than by G₀W₀ in our tests."], "caution": "Some of these results are doubtful; see the notes after them.", "values": {"sites": {"C1": {"Vzz_1e21_V_per_m2": 5.1, "asymmetry": 0.09}, "C2": {"Vzz_1e21_V_per_m2": -2.96, "asymmetry": 0.06}, "C3": {"Vzz_1e21_V_per_m2": 0.65, "asymmetry": 0.41}, "C4": {"Vzz_1e21_V_per_m2": 2.34, "asymmetry": 0.24}, "C5": {"Vzz_1e21_V_per_m2": 2.63, "asymmetry": 0.22}, "C6": {"Vzz_1e21_V_per_m2": 2.35, "asymmetry": 0.22}, "C7": {"Vzz_1e21_V_per_m2": -2.79, "asymmetry": 1.0}, "C8": {"Vzz_1e21_V_per_m2": -3.33, "asymmetry": 0.98}, "C9": {"Vzz_1e21_V_per_m2": 2.39, "asymmetry": 0.22}, "C10": {"Vzz_1e21_V_per_m2": 3.54, "asymmetry": 0.05}, "H1": {"Vzz_1e21_V_per_m2": 2.8, "asymmetry": 0.04, "isotope": "2H", "quadrupole_coupling_size_MHz": 0.193, "highest_NQR_line_MHz": 0.147}, "H2": {"Vzz_1e21_V_per_m2": 2.67, "asymmetry": 0.09, "isotope": "2H", "quadrupole_coupling_size_MHz": 0.185, "highest_NQR_line_MHz": 0.143}, "H3": {"Vzz_1e21_V_per_m2": 2.91, "asymmetry": 0.06, "isotope": "2H", "quadrupole_coupling_size_MHz": 0.201, "highest_NQR_line_MHz": 0.154}, "H4": {"Vzz_1e21_V_per_m2": 2.78, "asymmetry": 0.04, "isotope": "2H", "quadrupole_coupling_size_MHz": 0.192, "highest_NQR_line_MHz": 0.146}, "H5": {"Vzz_1e21_V_per_m2": 2.98, "asymmetry": 0.22, "isotope": "2H", "quadrupole_coupling_size_MHz": 0.206, "highest_NQR_line_MHz": 0.166}, "H6": {"Vzz_1e21_V_per_m2": 2.89, "asymmetry": 0.06, "isotope": "2H", "quadrupole_coupling_size_MHz": 0.2, "highest_NQR_line_MHz": 0.153}, "H7": {"Vzz_1e21_V_per_m2": 2.79, "asymmetry": 0.08, "isotope": "2H", "quadrupole_coupling_size_MHz": 0.193, "highest_NQR_line_MHz": 0.149}, "H8": {"Vzz_1e21_V_per_m2": 2.67, "asymmetry": 0.09, "isotope": "2H", "quadrupole_coupling_size_MHz": 0.185, "highest_NQR_line_MHz": 0.143}, "H9": {"Vzz_1e21_V_per_m2": 2.8, "asymmetry": 0.03, "isotope": "2H", "quadrupole_coupling_size_MHz": 0.194, "highest_NQR_line_MHz": 0.147}, "H10": {"Vzz_1e21_V_per_m2": 2.91, "asymmetry": 0.07, "isotope": "2H", "quadrupole_coupling_size_MHz": 0.201, "highest_NQR_line_MHz": 0.154}, "O1": {"Vzz_1e21_V_per_m2": -14.9, "asymmetry": 0.15, "isotope": "17O", "quadrupole_coupling_size_MHz": 9.2, "highest_NQR_line_MHz": 2.75}, "O2": {"Vzz_1e21_V_per_m2": 15.5, "asymmetry": 0.37, "isotope": "17O", "quadrupole_coupling_size_MHz": 9.59, "highest_NQR_line_MHz": 2.81}, "N1": {"Vzz_1e21_V_per_m2": -8.54, "asymmetry": 0.65, "isotope": "14N", "quadrupole_coupling_size_MHz": 4.22, "highest_NQR_line_MHz": 3.85}, "N2": {"Vzz_1e21_V_per_m2": -10.9, "asymmetry": 0.11, "isotope": "14N", "quadrupole_coupling_size_MHz": 5.38, "highest_NQR_line_MHz": 4.18}, "Cl1": {"Vzz_1e21_V_per_m2": 33.6, "asymmetry": 0.13, "Vzz_axis": "towards a neighbouring C", "isotope": "35Cl", "quadrupole_coupling_size_MHz": 66.5, "highest_NQR_line_MHz": 33.3}, "Cl2": {"Vzz_1e21_V_per_m2": 34.6, "asymmetry": 0.09, "Vzz_axis": "towards a neighbouring C", "isotope": "35Cl", "quadrupole_coupling_size_MHz": 68.4, "highest_NQR_line_MHz": 34.2}}}, "structure": {"cell": {"a": 4.441, "b": 9.26, "c": 13.35, "beta": 91.49}, "sites": [["C", "2a", 0.0031, 0, 0.2229], ["C", "2a", 0.0278, 0.0266, 0.7811], ["C", "2a", 0.0257, 0.0194, 0.3347], ["C", "2a", 0.0574, 0.0796, 0.684], ["C", "2a", 0.103, 0.5156, 0.3945], ["C", "2a", 0.1672, 0.4122, 0.2004], ["C", "2a", 0.2207, 0.8509, 0.1014], ["C", "2a", 0.2921, 0.3996, 0.3759], ["C", "2a", 0.3284, 0.3488, 0.2791], ["C", "2a", 0.4424, 0.7372, 0.0824], ["H", "2a", 0.0389, 0.4206, 0.6269], ["H", "2a", 0.057, 0.0984, 0.1819], ["H", "2a", 0.077, 0.5546, 0.4702], ["H", "2a", 0.1249, 0.6062, 0.643], ["H", "2a", 0.1755, 0.0361, 0.9308], ["H", "2a", 0.2102, 0.168, 0.6702], ["H", "2a", 0.1902, 0.373, 0.1245], ["H", "2a", 0.2198, 0.4628, 0.8018], ["H", "2a", 0.2541, 0.0482, 0.3594], ["H", "2a", 0.482, 0.2606, 0.2651], ["O", "2a", 0.0544, 0.9024, 0.0367], ["O", "2a", 0.2209, 0.8897, 0.1974], ["N", "2a", 0.1916, 0.0846, 0.8621], ["N", "2a", 0.3871, 0.1874, 0.8469], ["Cl", "2a", 0.4444, 0.6723, 0.9601], ["Cl", "2a", 0.4824, 0.3152, 0.4754]], "relaxed_in": "r²SCAN+rVV10", "starting_structure": "a measured one from the Crystallography Open Database"}, "ground_state": {"method": "r²SCAN+rVV10", "program": "dft", "energy_above_hull_meV_per_atom": 334, "magnetic_order": "none"}, "notes_on_the_results": {"notes": ["By Löwdin's projections, Cl1's p orbital along the axis of Vzz holds 1.30 electrons, and the two across it 1.92 each on average; Cl2's p orbital along the axis of Vzz holds 1.28 electrons, and the two across it 1.94 each on average. These counts move charge from anions to cations, so they compare only between sites with like neighbours, and to about 0.03 electron. In our tests such counts followed large changes of a gradient, but not always those of about 10%.", "Where the asymmetry is near 1, Vzz's sign and axis say little."]}, "run_times": {"this_property": ["r²SCAN+rVV10 single point with electric field gradients (52 atoms, 72 k-points): 24 s on 16 vCPUs (AMD EPYC).", "r²SCAN+rVV10 single point (52 atoms, 72 k-points): 35 s on 16 vCPUs (AMD EPYC).", "Together these used 16 vCPU-minutes."]}}